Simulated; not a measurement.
{"formula": "Nb3Mn4Al", "space_group": "P4/mmm", "property": "Bader charges", "method": {"name": "r²SCAN, with Bader's analysis of the density", "program": "our DFT code", "known_error": "In our tests on over 100 crystals, our DFT code's and VASP's mean charges of an element differed by 0.01 e in the median, and by about 0.3 e at most, in perchlorates, where our DFT code's match a calculation with all the electrons."}, "notes": ["Sites are numbered by element in the order of the structure's list, and are given only where an element's atoms differ by 0.05 e or more.", "A Bader charge is not an oxidation state: in a salt it's usually smaller, and in an alloy it also counts how the atoms share the space.", "Our own script averages the atoms' charges, and gives any maximum of the density on a bond between two like atoms of a non-metal or metalloid to those atoms.", "Electrons between the atoms, as in an electride, count as an atom's unless the density has a maximum there.", "The remaining notes are on the crystal's structure and ground state.", "r²SCAN can give a metal moments that are too large, or that the real one lacks, and can choose the wrong order.", "r²SCAN's large moments on Mn made several metals' volumes over 5% too large in our tests."], "caution": "The crystal's structure or ground state is in some doubt; see the notes after the results.", "values": {"mean_charges_e": {"Nb": 0.62, "Mn": -0.55, "Al": 0.31}, "charges_of_unlike_sites_e": {"Nb1": 0.73, "Nb2": 0.57, "Mn1": -0.74, "Mn2": -0.36}, "mean_basin_volumes_Å3": {"Nb": 15.1, "Mn": 14.8, "Al": 13.4}}, "structure": {"cell": {"a": 3.056, "c": 12.629}, "sites": [["Nb", "1a", 0, 0, 0], ["Nb", "2g", 0, 0, 0.2412], ["Mn", "2h", 0.5, 0.5, 0.1214], ["Mn", "2h", 0.5, 0.5, 0.3772], ["Al", "1b", 0, 0, 0.5]], "relaxed_in": "r²SCAN", "starting_structure": "a calculated one from the Alexandria database"}, "ground_state": {"method": "r²SCAN", "program": "our DFT code", "energy_above_hull_meV_per_atom": 115, "magnetic_order": "antiferromagnetic", "kind_of_order_is_decided_in_this_method": false}, "notes_on_the_results": {"notes": ["The remaining notes are on the crystal's structure and ground state.", "The magnetic order is undecided, since the lowest states are too close to rank with confidence."]}, "run_times": {"this_property": ["Our DFT code, r²SCAN single point with Bader charges (16 atoms, 392 k-points, spin-polarised): 52 s on 16 vCPUs (Intel Xeon)."]}}